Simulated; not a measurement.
{"formula": "Cs2RbPuBr6", "space_group": "P2_1/c", "property": "electric field gradients and quadrupole couplings", "method": {"name": "r²SCAN+U (U = 1 eV on Pu)", "program": "dft", "known_error": "In our tests on 74 crystals, none a known magnet or with a U, 83 quadrupole couplings lay typically 10% from the measured ones, but small ones can be far off, and in four salts with nearly degenerate d orbitals Fe's Mössbauer splittings were mostly 1.6 to 3 times too large."}, "notes": ["The gradients are for atoms at rest. Vzz is the tensor's principal value of largest size. A coupling is the size of eQVzz/h, for the isotope's tabulated quadrupole moment Q (Stone, IAEA, INDC(NDS)-0833, 2021). A site's number counts its element's sites in the structure's order.", "Spin–orbit coupling is left out, which can move the gradients at and beside Pu. In our tests it moved some heavy elements' by next to nothing, and Bi's in Bi₂Se₃ by over half.", "The gradients are those of the magnetic state, whose order, uneven filling of the orbitals or slight distortion can give a site a gradient or an asymmetry that the structure's symmetry forbids. Where it makes a site's atoms differ, the largest is given. An NQR line leaves out the hyperfine field of that order, which would split it.", "The remaining notes are on the crystal's structure and ground state.", "With spin–orbit coupling a gap in r²SCAN+U is usually too narrow, so it needn't be nearer the real one than the gap without.", "r²SCAN+U can choose the wrong magnetic order, or give one to a crystal that really has none."], "caution": "The crystal's structure or ground state is in some doubt; see the notes after the results.", "structure": {"cell": {"a": 8.231, "b": 8.819, "c": 14.587, "beta": 124.96}, "sites": [["Cs", "4e", 0.2757, 0.0729, 0.75], ["Rb", "2a", 0, 0, 0], ["Pu", "2d", 0.5, 0, 0.5], ["Br", "4e", 0.1732, 0.0299, 0.2694], ["Br", "4e", 0.2578, 0.6784, 0.0456], ["Br", "4e", 0.3805, 0.2232, 0.052]], "relaxed_in": "r²SCAN+U (U = 1 eV on Pu)", "starting_structure": "a calculated one from the Alexandria database"}, "values": {"sites": {"Cs": {"Vzz_1e21_V_per_m2": -2.55, "asymmetry": 0.29, "isotope": "133Cs", "quadrupole_coupling_size_MHz": 0.212, "highest_NQR_line_MHz": 0.045}, "Rb": {"Vzz_1e21_V_per_m2": 0.94, "asymmetry": 0.12, "isotope": "87Rb", "quadrupole_coupling_size_MHz": 3.04, "highest_NQR_line_MHz": 1.52}, "Pu": {"Vzz_1e21_V_per_m2": null}, "Br1": {"Vzz_1e21_V_per_m2": 8.23, "asymmetry": 0.25, "Vzz_axis": "towards a neighbouring Pu", "isotope": "79Br", "quadrupole_coupling_size_MHz": 61.5, "highest_NQR_line_MHz": 31.0}, "Br2": {"Vzz_1e21_V_per_m2": 5.38, "asymmetry": 0.33, "Vzz_axis": "towards a neighbouring Pu", "isotope": "79Br", "quadrupole_coupling_size_MHz": 40.2, "highest_NQR_line_MHz": 20.5}, "Br3": {"Vzz_1e21_V_per_m2": 8.82, "asymmetry": 0.31, "Vzz_axis": "towards a neighbouring Pu", "isotope": "79Br", "quadrupole_coupling_size_MHz": 65.8, "highest_NQR_line_MHz": 33.4}}}, "ground_state": {"method": "r²SCAN+U", "program": "dft", "energy_above_hull_meV_per_atom": 9, "magnetic_order": "ferromagnetic", "kind_of_order_is_decided_in_this_method": false}, "notes_on_the_results": {"notes": ["In 10²¹ V/m², Vzz comes out as +5.5 (asymmetry 0.74) at Pu. That isn't given as a value, since the f shell may be partly filled, and this calculation can't be relied on for which of its orbitals are filled.", "By Löwdin's projections, Br1's p orbital along the axis of Vzz holds 1.77 electrons, and the two across it 1.84 each on average; Br2's p orbital along the axis of Vzz holds 1.80 electrons, and the two across it 1.83 each on average; Br3's p orbital along the axis of Vzz holds 1.77 electrons, and the two across it 1.85 each on average. These counts move charge from anions to cations, so they compare only between sites with like neighbours, and to about 0.03 electron. In our tests an imbalance of under 0.2 electron followed the gradient poorly.", "The remaining notes are on the crystal's structure and ground state.", "The ground state's moments on plutonium are the spins alone, without the orbital moments that spin–orbit coupling brings. The real moments on plutonium, and their order, may be quite different, or they may vanish.", "The magnetic order is undecided, since the lowest states are too close to rank with confidence. The spins lie 8.2 Å or more apart and hardly couple, so they would be paramagnetic at all but the lowest temperatures.", "The electrons with a U may settle in several states, and this is the lowest that a search found in this cell."]}, "run_times": {"this_property": ["r²SCAN+U single point with electric field gradients (20 atoms, 64 k-points, spin-polarised): 53 s on 16 vCPUs (AMD EPYC).", "r²SCAN+U single point (20 atoms, 64 k-points, spin-polarised): 95 s on 16 vCPUs (Intel Xeon).", "Together these used 39 vCPU-minutes."]}}